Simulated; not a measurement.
{"formula": "Bi4Ge3O12", "space_group": "I-43d", "property": "the gap in a hybrid made for molecules, with unscreened exchange at long range", "method": {"name": "a long-range corrected hybrid, starting from the crystal as relaxed in r²SCAN", "program": "dft", "settings": {"hybrid": "CAM-B3LYP"}, "run_in": "CAM-B3LYP", "as_run": ["The DFT code calculated the crystal as relaxed in r²SCAN, with no atom moved, in CAM-B3LYP, which has 19% exact exchange at short range and 65% at long range, with parameters fitted to molecules."], "in_general": "CAM-B3LYP (Yanai et al., 2004) and LC-ωPBE (Vydrov and Scuseria, 2006) lack a crystal's screening. Spin–orbit coupling and zero-point motion are left out. Allowing for those, in our tests CAM-B3LYP's gaps were 1 to 3 eV too wide in semiconductors and main-group oxides, and LC-ωPBE's 4 to 5, reaching 5 and 7 with partly filled d shells. CAM-B3LYP was within about 1 eV in alkali halides and alkaline-earth fluorides. The DFT code gives the levels and the moments. Our own scripts find the band edges, taking levels between the k-mesh's points from a like hybrid of shorter range.", "caveats": ["Spin–orbit coupling, which is left out, may narrow this gap. In our tests on 266 insulators with bismuth, pooled over methods from PBE and r²SCAN to hybrids and G₀W₀, it took 0.45 eV off the gap in the median, and up to 1.7."]}, "notes": ["The DFT code calculated the crystal as relaxed in r²SCAN, with no atom moved, in CAM-B3LYP, which has 19% exact exchange at short range and 65% at long range, with parameters fitted to molecules."], "values": {"band_gap_by_CAM-B3LYP_in_eV": 7.92}, "structure": {"cell": {"a": 10.543}, "sites": [["Bi", "16c", 0.0865, 0.0865, 0.0865], ["Ge", "12a", 0.375, 0, 0.25], ["O", "48e", 0.0383, 0.1238, 0.6804]], "relaxed_in": "r²SCAN", "starting_structure": "a measured one from the Crystallography Open Database"}, "notes_on_the_results": {"notes": ["Band gap (CAM-B3LYP): 7.92 eV, indirect, from H to a point near k = (0.73, 0.07, 0). At their nearest, the two edges' k-points lie 0.16 Å⁻¹ apart. The least direct gap is 7.96 eV, at a point near k = (0.8, 0, 0). Spin–orbit coupling, which is left out, may narrow this gap. In our tests on 266 insulators with bismuth, pooled over methods from PBE and r²SCAN to hybrids and G₀W₀, it took 0.45 eV off the gap in the median, and up to 1.7. r²SCAN's own gap is 4.18 eV, and its least direct gap is 4.21 eV. Here k is in the reciprocal axes of the conventional cell."]}, "run_times": {"this_calculation": ["CAM-B3LYP single point (38 atoms, 2×2×2 k-mesh): 49 s on 16 vCPUs (AMD EPYC).", "The DFT code, double-range-separated hybrid single point with band energies (38 atoms, 2×2×2 k-mesh, bands at 3 k-points): 2.6 min on 16 vCPUs (AMD EPYC).", "Together these used 55 vCPU-minutes."]}}